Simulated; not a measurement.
{"formula": "Ni5GeSb", "space_group": "P4/mmm", "property": "optical response and colour of a metal", "method": {"name": "r²SCAN", "program": "dft", "known_error": "In our tests on 21 metals, its reflectance near 633 nm missed the measured one by 4 percentage points in the median, but by 19 to 28 in copper, TiN and AuAl₂, and in an earlier test by 38 in VN."}, "notes": ["The spectrum is that of independent particles, without local fields or spin–orbit coupling. The free electrons' damping isn't calculated, but taken as 0.1 eV. The transitions between bands are smeared by 0.1 eV, and their lifetimes, which would smooth peaks and dips, are left out.", "A reflectance is a flat surface's at normal incidence, and the colour is that of its mirror reflection in daylight. They and ε are means over polarisations. The film is free-standing and has that mean ε, and the sunlight is AM1.5G. The sphere is far smaller than the wavelength, and a value for a range is a mean over photon energy. The dip is the lowest clear local minimum from 390 to 750 nm, and its place is only rough.", "The lowest plasmon is taken as the first energy at which ε₁ rises through zero with an ε₂ under 2, or under 5 if that zero is sharp. The strongest peak of energy loss can lie far higher. Over 8 eV ε₁ often grazes zero, so the plasmon can be many eV wide, and another zero could have counted. Its energy hasn't been tested against measurement."], "structure": {"cell": {"a": 3.744, "c": 6.376}, "sites": [["Ni", "1a", 0, 0, 0], ["Ni", "4i", 0, 0.5, 0.2807], ["Ge", "1b", 0, 0, 0.5], ["Sb", "1c", 0.5, 0.5, 0]], "relaxed_in": "r²SCAN", "starting_structure": "a calculated one from the Alexandria database"}, "values": {"unscreened_plasma_energy_of_free_electrons_eV": 3.62, "least_unscreened_plasma_energy_over_polarisations_eV": 3.52, "polarisation_of_plasmon_and_onset": "none, as they are those of the mean ε", "lowest_plasmon_eV": 16.95, "interband_onset_eV": null, "reflectance_percent": {"450 nm": 42, "550 nm": 56, "633 nm": 58, "650 nm": 58}, "permittivity_at_633_nm": {"ε1": -3.8, "ε2": 18}, "dip_in_reflectance": {"wavelength_nm": 440, "reflectance_percent": 41}, "interband_ε2": {"0.5 eV": 46, "0.75 eV": 69, "1 eV": 52, "1.25 eV": 34, "1.5 eV": 28, "2 eV": 18, "3 eV": 11, "5 eV": 8.3}, "plasmonic_quality_−ε1/ε2_at_633_nm": 0.21, "colour_CIELAB": {"L*": 80, "a*": -2, "b*": 12, "C*": 12}, "sunlight_absorbed_by_an_opaque_piece_percent": 40, "daylight_through_a_10_nm_film_percent": 28, "width_of_hyperbolic_range_eV": 0.0, "absorption_of_a_small_sphere_in_water_um2_per_um3": {"400 to 700 nm": 20, "700 to 1350 nm": 4.6}, "mean_interband_ε2_from_800_to_2500_nm": 46}, "ground_state": {"method": "r²SCAN", "program": "dft", "energy_above_hull_meV_per_atom": 63, "magnetic_order": "none"}, "notes_on_the_results": {"notes": ["The free electrons' plasma energy is 3.62 eV (3.7 across c and 3.5 along c). The mean ε₁ first rises through zero at 0.53 eV, but with an ε₂ of 52 that is too damped to count as a plasmon. The lowest zero that is sharp, or has little loss, is the plasmon at 16.95 eV.", "Up to 8 eV, the mean ε₂ of the transitions between bands has a local peak of 71 at 0.8 eV. It is already over 1 at 0.3 eV, the lowest energy that is looked at, so no onset is given. A clear window, in which it stays under 1 just above the plasmon, is looked for only where the plasmon lies under 5 eV.", "At 633 nm, by axis, ε is −7.2 + 16i across c and 3.2 + 21i along c. Depending on the polarisation, it reflects 61% across c and 53% along c, a contrast of 8 points.", "The absorption of a small sphere of it in water has no strong, clear peak between 0.5 and 5 eV, but rises to 52 μm² per μm³ by 5 eV. The sphere's plasmon needs ε₁ near −3.5 and a small ε₂.", "From 3.34 eV to 3.76 eV, ε₁ is negative for one polarisation and positive for another, and that is the widest of several such stretches. But to count as hyperbolic it has to be larger in size than ε₂ in both, and no such range is 0.05 eV wide. Within that stretch it comes nearest at 3.68 eV, where ε is 0.81 + 8.2i across c and −0.81 + 7.9i along c."]}, "run_times": {"this_property": ["r²SCAN single point with independent-particle optics (7 atoms, 640 k-points, 320-point k-mesh for the optics, 115 bands, k·p interpolation between the k-points): 51 s on 4 vCPUs (Intel Xeon)."]}}